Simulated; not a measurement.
{"material": "amorphous Si₇₁La₁₈B₁₁ oxynitride with 27% N", "nominal_atomic_percent": {"B": 4.18, "La": 6.83, "N": 16.75, "O": 45.29, "Si": 26.95}, "how_its_cells_were_made": "The learned potential PET-MAD-S 1.6 cooled 6 melts of about 101 atoms (starting temperature 4200 to 4500 K) at 120 K/ps, with its pressure corrected to DFT's, to 45% of their starting temperature, and then to 300 K in a few ps. VASP, in r²SCAN+rVV10 without spin, then relaxed each glass's atoms and volume at 0 K. Springs kept the hot anions from pairing. So fast a quench leaves more disorder than a real glass has, and the composition may really crystallise or unmix.", "caution": "Some of these results are doubtful; see the notes after them.", "cells": 6, "density": {"method": "The volume that VASP's r²SCAN+rVV10 gave after the learned potential's quench.", "known_error": "It was 4% from the measured density (root mean square) in 45 oxide glasses and dense films.", "g_per_cm3": 3.34}, "thermal_conductivity": {"method": "Calculated by the harmonic theory of Allen and Feldman, in r²SCAN+rVV10 without spin, by our plane-wave PAW DFT code. That relaxed each cell's atoms again at its volume, to 0.003 eV/Å, and found its force constants by perturbation theory, at 500 eV and Γ. They were interpolated to 4×4×4 wavevectors, with the long-ranged forces of the Born charges. A mode's diffusivity sums its couplings to the others by the heat flux, and we gave that sum's delta function a Gaussian's standard deviation of 1.5 meV, which is four spacings of the lower half of the modes. The modes have Bose–Einstein statistics, and the structure is frozen at every temperature. Anharmonicity, the long free paths of sound waves, any electrons' heat and a film's interfaces are left out.", "known_error": "It usually reads low, and it failed its check on films. For about 55 bulk oxide glasses at room temperature, it gave a median 0.8 of the measured value, and 0.65 to 1.1 for eight in ten. About a quarter of those were measured as diffusivities, which we multiplied by our own heat capacities. For 19 oxide and nitride films the median was 0.8 too, but that range was 0.5 to 1.6, and it predicted the changes between one laboratory's films no better than assuming none. In–Zn and In–Ga–Zn oxides read 0.45 to 0.75, and no oxide of Hf or Zr could be checked. Other temperatures are nearly unchecked, and the cold values can be much lower still, as Si₃N₄'s was at 100 K.", "numerical_tests": "In tests on three to fourteen oxide cells each, other k-points, a higher cutoff or HSE06 moved the value at 300 K by under 2%. Twice the atoms moved Al₂O₃'s by 2%, and SiO₂'s by −1 ± 8%. VASP's force constants, with our own sum, agreed within 3% in two cells.", "at_300_k_w_per_m_k": 0.751, "its_standard_error_over_the_cells": 0.02, "by_cell_at_300_k_w_per_m_k": {"1": 0.686, "2": 0.682, "3": 0.8, "4": 0.822, "5": 0.727, "6": 0.789}, "thermal_diffusivity_at_300_k_mm2_per_s": 0.399, "by_temperature_w_per_m_k": {"100 K": 0.352, "150 K": 0.502, "200 K": 0.61, "250 K": 0.69, "300 K": 0.751, "400 K": 0.834, "500 K": 0.886, "600 K": 0.92}}, "minimum_thermal_conductivity": {"method": "Cahill and Pohl's formula, for comparison, with the speeds of sound from Voigt's averages of VASP's r²SCAN+rVV10 elastic constants. For those a learned potential proposed how the ions follow a strain.", "known_error": "For about 75 oxides and nitrides, the value at 300 K was a median 1.0 times the measured one, and 0.7 to 1.6 for eight in ten. Such cells' Young's moduli average about a fifth under the measured ones, so the speeds are probably a tenth low.", "longitudinal_and_transverse_speeds_km_per_s": [5.72, 3.32], "at_300_k_w_per_m_k": 1.1, "at_high_temperature_w_per_m_k": 1.2}, "thermodynamics": {"method": "Our harmonic sums over the same r²SCAN+rVV10 modes of our DFT code, at constant volume.", "known_error": "They weren't checked against measurements. They leave out anharmonicity, expansion, the glass transition and the configurational entropy.", "heat_capacity_j_per_g_k": {"100 K": 0.207, "150 K": 0.32, "200 K": 0.415, "250 K": 0.496, "300 K": 0.563, "400 K": 0.664, "500 K": 0.732, "600 K": 0.779}, "vibrational_entropy_at_300_k_j_per_k_and_mole_of_atoms": 14.9, "zero_point_energy_mev_per_atom": 100.0}, "vibrations": {"method": "Our sums over the same harmonic r²SCAN+rVV10 modes and Allen–Feldman diffusivities of our DFT code, with the cells pooled. A participation ratio is 1 where all atoms share a mode's energy equally.", "known_error": "They weren't checked against measurements. In four cells of various glasses, VASP's wavenumbers agreed within about 5 cm⁻¹ (root mean square). So small a cell describes the lowest band poorly, and overstates a localised mode's participation ratio.", "columns": ["per cent of the modes", "their mean diffusivity in mm²/s", "per cent of the conductivity at 300 K", "their mean participation ratio at Γ", "per cent of the infrared intensity at Γ, by the Born charges of every cell"], "by_wavenumber_per_cm": {"0 to 100": [6.7, 0.62, 17.0, 0.16, 0.6], "100 to 200": [12.5, 0.499, 24.5, 0.35, 2.0], "200 to 300": [12.2, 0.444, 19.8, 0.42, 2.7], "300 to 400": [12.0, 0.409, 16.1, 0.45, 4.5], "400 to 500": [11.3, 0.334, 10.8, 0.42, 7.9], "500 to 600": [6.7, 0.247, 4.0, 0.36, 4.1], "600 to 700": [6.0, 0.212, 2.5, 0.27, 4.4], "700 to 800": [6.4, 0.191, 1.9, 0.24, 6.8], "800 to 900": [6.0, 0.139, 1.0, 0.18, 13.7], "900 to 1000": [6.7, 0.169, 1.0, 0.15, 20.3], "1000 to 1100": [6.4, 0.212, 0.9, 0.15, 14.8], "1100 to 1200": [4.1, 0.182, 0.4, 0.11, 8.0], "1200 to 1300": [1.6, 0.099, 0.1, 0.05, 4.3], "1300 to 1400": [0.9, 0.089, 0.0, 0.03, 3.1], "1400 to 1500": [0.2, 0.052, 0.0, 0.02, 1.0], "1500 to 1600": [0.1, 0.028, 0.0, 0.02, 0.5], "1800 to 1900": [0.2, 0.026, 0.0, 0.02, 1.0], "1900 to 2000": [0.1, 0.037, 0.0, 0.02, 0.4]}}, "dielectric_response": {"method": "Perturbation theory in r²SCAN+rVV10 by our DFT code, on a shifted 2×2×2 mesh, with the ions' part from the harmonic modes at Γ. One soft mode can dominate that part in a cell, so these are medians over every cell.", "known_error": "These weren't themselves checked against measurements. In 356 oxide cells both constants were a median 2% above those of a method in VASP, whose static constant erred by about 25% against measured oxides. That one was 1.6 to 1.8 times too high for five of nine films with much La or Zr, and only 0.4 to 0.6 of the four highest measured constants, those of Nb₂O₅, SrTa₂O₆, LaLuO₃ and a bismuth borate.", "electronic_dielectric_constant": 3.01, "static_dielectric_constant": 8.8, "mean_born_charges_e": {"B": 2.1, "La": 3.96, "N": -2.21, "O": -1.9, "Si": 3.23}}, "notes_on_the_results": {"caution": ["In these cells, as last relaxed in r²SCAN+rVV10 by our DFT code, boron has only two neighbours within 2 Å at 4 of 25 sites. The learned potential's fast quench often leaves such atoms, which a real glass needn't have. In r²SCAN+rVV10, cells with them typically have a harmonic mode at 1,800 to 2,100 cm⁻¹, which cells without them lack."]}, "run_times": ["r²SCAN+rVV10 relaxation, perturbation theory with a field and Allen–Feldman sums in our DFT code, 6 runs (100 to 103 atoms): 386 to 526 s each on 16 vCPUs (AMD EPYC)."]}